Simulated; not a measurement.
{"formula": "BaNdInO4", "space_group": "P2_1/c", "property": "lattice thermal conductivity", "of": {"temperature_K": 600}, "method": {"name": "the phonons' Boltzmann equation with three-phonon, four-phonon and isotope scattering, and wave-like tunnelling between branches, on forces from r²SCAN", "program": "Our DFT code, phono3py 4.13 and FourPhonon 1.3, with our own scripts for the force constants", "known_error": "In our tests near 300 K, some in PBEsol, crystals that were too anharmonic for this method or had imaginary modes came out at 0.3 to 4 times the measured value."}, "notes": ["An element's sites are numbered in the order in which the structure lists them.", "Wavevectors q are in the reciprocal axes of the conventional cell.", "Our tests of these vibrations against measurement had no crystal with a partly filled 4f shell in the core.", "The remaining notes are on the crystal's structure and ground state.", "Nd is calculated as trivalent, with its 4f electrons held in the core, so their moment and levels are left out. Its PAW file is pslibrary's, regenerated with an added f projector that was set by agreement with VASP.", "The gap in r²SCAN is usually too narrow, but the 4f levels that are left out, above all Pr's and Tb's, can really lie inside a wide gap, and make the real one narrower still."], "caution": "Some of these results are doubtful; see the notes after them.", "values": {"conductivity_W_per_m_K": null}, "structure": {"cell": {"a": 9.132, "b": 6.081, "c": 8.291, "beta": 103.38}, "sites": [["Ba", "4e", 0.1465, 0.2486, 0.0288], ["Nd", "4e", 0.4525, 0.7475, 0.6068], ["In", "4e", 0.1678, 0.7443, 0.2938], ["O", "4e", 0.0141, 0.0137, 0.2273], ["O", "4e", 0.1819, 0.6928, 0.0475], ["O", "4e", 0.3492, 0.0075, 0.8753], ["O", "4e", 0.3865, 0.5471, 0.831]], "relaxed_in": "r²SCAN", "starting_structure": "a measured one from the Crystallography Open Database"}, "ground_state": {"method": "r²SCAN", "program": "our DFT code", "energy_above_hull_meV_per_atom": 0, "magnetic_order_without_4f_moments": "none"}, "notes_on_the_results": {"notes": ["The conductivity isn't settled, since at 600 K the calculated widths of its phonons are on average 10.4% of their frequencies, and we trust this perturbation theory only up to 8%. The fitted force constants give no imaginary phonon.", "The solution itself came to 1.30 W/(m K), as a mean over directions. That and the figures below may be far off, and count as no values. In our tests, crystals that were too anharmonic mostly came out at 0.4 to 0.9 times their measured conductivities, but CuI at 4 times. The force constants were fitted to the forces in 70 randomly displaced supercells, with Born charges found by perturbation theory in our DFT code with r²SCAN.", "By direction, the solution came to 1.30 W/(m K) along a, 1.38 along b and 1.20 along c, and its principal values are 1.18, 1.34 and 1.38. The lowest lies 16° from c.", "The heat capacity is 2.48 MJ/(m³ K). In displacements as large as classical thermal motion's, the cubic forces are 24% of the harmonic ones. The strongest bonds set that figure, which says little of a loosely held atom. Over all the modes, most of which carry little heat, the phonons' widths are on average 10.4% of their frequencies. Four-phonon collisions make 24% of the scattering of those that carry the heat.", "Half of the heat is carried by phonons below 40 cm⁻¹, and nine tenths below 285, in a spectrum that reaches 667. Half is carried by free paths of over 12 nm, in modes that hold 0.32% of the heat capacity. Half is carried by phonons that are faster than 2.4 km/s, and half by those that live longer than 4.3 ps. These medians follow whichever modes still carry the heat, so more scattering can raise them.", "By frequency, in steps of 50 cm⁻¹ from zero, the shares of the heat are 66, 11, 5, 4, 3, 2, 1, 1, 2 and 1%, with 4% above 500. By branch, counted from the lowest at each wavevector, the first 6 carry 19, 29, 21, 1, 1 and 1%, and the other 78 together 27%.", "These are the 8 modes with the largest shares of the heat on this mesh of 225 wavevectors, each with its number of equivalent wavevectors, its frequency, speed and lifetime, and their joint share: branch 3 at q = (1/5, 0, 0), ×2, 40 cm⁻¹, 5.2 km/s, 11 ps, 7.0%; branch 3 at q = (0, 1/9, 0), ×2, 33 cm⁻¹, 5.2 km/s, 9.4 ps, 4.4%; branch 2 at q = (1/5, 1/9, 0), ×4, 28 cm⁻¹, 2.7 km/s, 14 ps, 3.9%; branch 2 at q = (1/5, 0, 0), ×2, 22 cm⁻¹, 2.8 km/s, 20 ps, 3.8%; branch 2 at q = (0, 1/9, 0), ×2, 16 cm⁻¹, 2.5 km/s, 32 ps, 3.6%; branch 2 at q = (0, 1/9, 1/5), ×4, 30 cm⁻¹, 2.8 km/s, 10 ps, 3.2%; branch 2 at q = (1/5, 1/9, −1/5), ×4, 32 cm⁻¹, 2.8 km/s, 10 ps, 3.1%; branch 3 at q = (1/5, 1/9, 0), ×4, 47 cm⁻¹, 4.5 km/s, 3.9 ps, 3.0%. The modes nearest Γ also stand for the longer waves that the mesh misses, so their shares, and those of the lowest frequencies, depend on the mesh. The four-phonon rates are sampled at random, so the lifetime and share of a mode that is scattered mostly that way can be far off.", "It would be 19% higher without four-phonon scattering, the same with one isotope of each element, and the same by relaxation times, which treat every collision as resisting the flow. Tunnelling between modes gives 49% of it, or 0.63 W/(m K), which is left out of the shares of the heat above. Our own correction for the longest sound waves, which phono3py's mesh samples poorly, gives 10% of the conductivity. In grains of 100 nm, whose walls scatter every phonon, it is 1.18 W/(m K), or 91% as much. That includes 0.63 W/(m K) of tunnelling, which was calculated again with the walls' scattering added to the modes' widths. Of the heat in those grains, tunnelling aside, half is carried below 45 cm⁻¹ and nine tenths below 351, and the lowest three branches carry 62%. With tunnelling, the conductivity within such a grain is 1.15 W/(m K) along a, 1.23 along b and 1.13 along c. Tunnelling isn't calculated again for the mean values without four-phonon scattering and with one isotope of each element, but is held at 0.63 W/(m K).", "By the fitted force constants, the lowest optical mode at Γ is 56 cm⁻¹, with 36% of its kinetic energy on O (14% on O3 and 12% on O4), 33% on Ba and 30% on Nd; and the lowest mode of the waves that double the cell, at q = (1/2, 0, 0), is 37 cm⁻¹, moving the atoms mostly along b, with 49% of its kinetic energy on Ba, 39% on In and 12% on O. Under 40 cm⁻¹ the fit can be off by tens of cm⁻¹, and can hide a weak instability. A mode can be low because its atoms are heavy, so these shares needn't show which atom is held most loosely.", "At 600 K its phonons are strongly damped. Heat then also shifts their frequencies, which is left out, and can change the value by a third or more. The 4f levels of Nd, which scatter phonons and hold heat in a real crystal, are left out.", "A separate calculation of its harmonic spectrum, by frozen waves, found no imaginary mode at its own wavevectors."]}, "run_times": {"this_property": ["Drawing of randomly displaced supercells: 3 s on 4 vCPUs (AMD EPYC).", "Our DFT code, r²SCAN single point, 72 runs: from 13 s (112 atoms, 2 k-points) to 45 s (140 atoms, 4 k-points) on 16 vCPUs (AMD EPYC), summing to 27 min.", "Our DFT code, r²SCAN single point, 2 runs (84 atoms, 2 k-points): 25 to 26 s each on 4 vCPUs (AMD EPYC).", "Our DFT code, r²SCAN DFPT permittivity and Born charges with their ground state (28 atoms, 24 k-points, 96-point k-mesh for the field's response in a reduced basis): 1.9 min on one H100 GPU.", "phono3py and FourPhonon, phonon Boltzmann transport with three-phonon scattering and randomly sampled four-phonon processes, after a fit of force constants to given forces (28 atoms, 225 three-phonon q-points): 16 min on 16 vCPUs (AMD EPYC).", "Together these used 12 vCPU-hours and 1.9 min of an H100."]}}